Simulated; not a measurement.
{"formula": "AgZn3InS5", "space_group": "P1", "property": "piezoelectric response", "method": {"name": "r²SCAN, from the Berry phases and stresses of strained cells, the Born charges and the vibrations at Γ, at 0 K", "program": "dft", "known_error": "In our tests of r²SCAN on three crystals like wurtzite, d₃₃ was 2 to 20% from the measured one, and a soft crystal's coefficients, or those whose electrons' and atoms' parts largely cancel, can be much further off."}, "notes": ["The coefficients are the independent ones of one domain, in Voigt's notation, with x along a and y in the plane of a and b. e is for a held strain, and d for a free crystal. Both change sign in the inverted crystal.", "The remaining notes are on the crystal's structure and ground state.", "r²SCAN puts Cu's and Ag's filled d levels too high, so such a compound's gap is typically 0.6 to 1.1 eV too narrow, and can close."], "values": {"largest_longitudinal_e_C_per_m2": 0.28, "largest_longitudinal_d_pC_per_N": 3.8, "largest_shear_d_pC_per_N": 6.7, "size_of_hydrostatic_d_pC_per_N": 0.6, "largest_longitudinal_g_mV_m_per_N": 46.4, "largest_thickness_coupling_k2_percent": 0.7, "largest_shear_thickness_coupling_k2_percent": 1.6, "largest_clamped_film_e31f_C_per_m2": 0.29, "largest_harvesting_figure_GPa": 1.0, "e_C_per_m2": {"e11": 0.27, "e12": -0.19, "e13": -0.18, "e14": 0.0, "e15": 0.02, "e16": 0.0, "e21": -0.01, "e22": -0.01, "e23": -0.01, "e24": -0.01, "e25": -0.01, "e26": -0.14, "e31": 0.03, "e32": -0.01, "e33": -0.01, "e34": 0.01, "e35": -0.14, "e36": 0.0}, "d_pC_per_N": {"d11": 3.8, "d12": -2.3, "d13": -2.2, "d14": 0.0, "d15": 0.7, "d16": 0.1, "d21": 0.0, "d22": -0.1, "d23": 0.0, "d24": -0.3, "d25": -0.3, "d26": -6.5, "d31": 0.3, "d32": -0.2, "d33": -0.1, "d34": 0.2, "d35": -6.3, "d36": -0.1}}, "structure": {"cell": {"a": 6.433, "b": 6.788, "c": 10.397, "alpha": 70.84, "beta": 89.95, "gamma": 89.91}, "sites": [["Ag", "1a", 0, 0, 0], ["Ag", "1a", 0.498, 0.5224, 0.6046], ["Zn", "1a", 0.0013, 0.1942, 0.5921], ["Zn", "1a", 0.4951, 0.9396, 0.7926], ["Zn", "1a", 0.4966, 0.3366, 0.0077], ["Zn", "1a", 0.496, 0.1272, 0.4069], ["Zn", "1a", 0.9893, 0.3921, 0.2111], ["Zn", "1a", 0.9945, 0.8012, 0.4052], ["In", "1a", 0.4966, 0.7371, 0.1987], ["In", "1a", 0.9962, 0.603, 0.803], ["S", "1a", 0.3585, 0.8151, 0.3969], ["S", "1a", 0.3602, 0.1768, 0.5982], ["S", "1a", 0.3605, 0.3867, 0.2072], ["S", "1a", 0.3802, 0.6019, 0.8181], ["S", "1a", 0.3932, 0.0177, 0.9891], ["S", "1a", 0.8579, 0.9498, 0.785], ["S", "1a", 0.8591, 0.3456, 0.0143], ["S", "1a", 0.8622, 0.1266, 0.4004], ["S", "1a", 0.8807, 0.7168, 0.2165], ["S", "1a", 0.8926, 0.5239, 0.596]], "relaxed_in": "r²SCAN", "starting_structure": "a calculated one from the Materials Project"}, "ground_state": {"method": "r²SCAN", "program": "dft", "energy_above_hull_meV_per_atom": 15, "magnetic_order": "none"}, "notes_on_the_results": {"notes": ["Elastic constants, with the atoms free and no field: C₁₁ = 125, C₁₂ = 45.2, C₁₃ = 46.2, C₂₂ = 105, C₂₃ = 55.4, C₃₃ = 107, C₄₄ = 24.4, C₅₅ = 22.0 and C₆₆ = 21.4 GPa, among others.", "The longitudinal e is largest in size along (x, y, z) = (1.00, 0.00, 0.03), at +0.28 C/m². Of that, −0.68 comes from the electrons with the atoms held, and +0.96 from the atoms' shifts.", "A plate's most nearly longitudinal thickness vibration has a coupling k² of up to 0.7%, with the plate's normal along (x, y, z) = (1.00, 0.00, 0.04). Along it, the static permittivity with the cell held is 9.1, and the stiffness against stretching is 125 GPa. A shear thickness vibration's k² is up to 1.6%, with the normal along (x, y, z) = (0.84, 0.48, 0.26). Its motion is along (x, y, z) = (−0.44, 0.78, 0.44), with an e of 0.20 C/m² in size and a stiffness at zero field of 31.2 GPa. The static permittivity along that normal is 9.0.", "In a film that its substrate holds in the plane, the transverse coefficient e₃₁,f, which is the charge on its faces for a stretch in the plane, is up to 0.29 C/m² in size, with the film's normal along (x, y, z) = (1.00, 0.00, 0.03). With that normal, e₃₁,f is −0.29 C/m² for a stretch along (x, y, z) = (0.00, 1.00, 0.04), against −0.28 for one across that. Of the −0.29, +0.58 comes from the electrons with the atoms held, and −0.87 from the atoms' shifts. The harvesting figure e₃₁,f²/ε is up to 1.0 GPa, with the normal along (x, y, z) = (1.00, 0.00, 0.03), where the film's relative permittivity is 9.2.", "In size, the largest longitudinal d is 3.8 pC/N, along (x, y, z) = (1.00, 0.00, 0.03). The largest voltage coefficient g of a plate with electrodes on its faces, which is d over the free crystal's permittivity, both along its normal, is 46.4 mV m/N, along (x, y, z) = (1.00, 0.00, 0.03). The largest shear coefficient of any cut is 6.7 pC/N in size, with the field along (x, y, z) = (−0.02, 0.80, 0.59), and the shear in a plane that contains the field. The hydrostatic coefficient, which is the polarisation that an equal pressure on all sides gives, is 0.6 pC/N in size."]}, "run_times": {"this_property": ["r²SCAN DFPT Γ-point phonons, permittivity and Born charges with their ground state (20 atoms, 36 k-points, further k-points of its own for the field's response): 11 s on one H100 GPU.", "r²SCAN single point with Berry-phase polarisation, 9 runs (20 atoms, 100 k-points): 2.7 to 8.0 min each on 4 vCPUs, summing to 42 min.", "r²SCAN single point with Berry-phase polarisation, 4 runs (20 atoms, 100 k-points): 89 s to 1.9 min each on 16 vCPUs (AMD EPYC), summing to 6.8 min.", "Together these used 4.6 vCPU-hours and 11 s of an H100."]}}